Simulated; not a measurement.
{"formula": "Ca8Rh3Pd2", "space_group": "Cmmm", "property": "optical response and colour of a metal", "method": {"name": "r²SCAN", "program": "dft", "known_error": "In our tests on 21 metals, its reflectance near 633 nm missed the measured one by 4 percentage points in the median, but by 19 to 28 in copper, TiN and AuAl₂, and in an earlier test by 38 in VN."}, "notes": ["The spectrum is that of independent particles, without local fields or spin–orbit coupling. The free electrons' damping isn't calculated, but taken as 0.1 eV. The transitions between bands are smeared by 0.1 eV, and their lifetimes, which would smooth peaks and dips, are left out.", "A reflectance is a flat surface's at normal incidence, and the colour is that of its mirror reflection in daylight. They and ε are means over polarisations. The film is free-standing and has that mean ε, and the sunlight is AM1.5G. The sphere is far smaller than the wavelength, and a value for a range is a mean over photon energy.", "The lowest plasmon is taken as the first energy at which ε₁ rises through zero with an ε₂ under 2, or under 5 if that zero is sharp. The strongest peak of energy loss can lie far higher. Over 8 eV ε₁ often grazes zero, so the plasmon can be many eV wide, and another zero could have counted. Its energy hasn't been tested against measurement."], "values": {"unscreened_plasma_energy_of_free_electrons_eV": 2.76, "least_unscreened_plasma_energy_over_polarisations_eV": 2.51, "polarisation_of_plasmon_and_onset": "along c", "lowest_plasmon_eV": 9.57, "interband_onset_eV": null, "reflectance_percent": {"450 nm": 46, "550 nm": 54, "633 nm": 58, "650 nm": 58}, "permittivity_at_633_nm": {"ε1": -6.3, "ε2": 13}, "interband_ε2": {"0.5 eV": 43, "0.75 eV": 39, "1 eV": 31, "1.25 eV": 24, "1.5 eV": 20, "2 eV": 12, "3 eV": 6.5, "5 eV": 4.3}, "plasmonic_quality_−ε1/ε2_at_633_nm": 0.48, "colour_CIELAB": {"L*": 79, "a*": 1, "b*": 8, "C*": 8}, "sunlight_absorbed_by_an_opaque_piece_percent": 43, "daylight_through_a_10_nm_film_percent": 39, "width_of_hyperbolic_range_eV": 0.0, "absorption_of_a_small_sphere_in_water_um2_per_um3": {"400 to 700 nm": 31, "700 to 1350 nm": 6.6}, "mean_interband_ε2_from_800_to_2500_nm": 30}, "structure": {"cell": {"a": 9.789, "b": 13.94, "c": 4.894}, "sites": [["Ca", "4i", 0, 0.1192, 0], ["Ca", "4i", 0, 0.38, 0], ["Ca", "8q", 0.2482, 0.3806, 0.5], ["Rh", "2c", 0.5, 0, 0.5], ["Rh", "4g", 0.2556, 0, 0], ["Pd", "4j", 0, 0.2527, 0.5]], "relaxed_in": "r²SCAN", "starting_structure": "a calculated one from the Alexandria database"}, "ground_state": {"method": "r²SCAN", "program": "dft", "energy_above_hull_meV_per_atom": 75, "magnetic_order": "none"}, "notes_on_the_results": {"notes": ["The free electrons' plasma energy is 2.76 eV (2.5 along a, 2.8 along b and 2.9 along c). The plasmon is given for light polarised along c, where the crystal conducts best. That polarisation's ε₁ first rises through zero at 0.68 eV, but with an ε₂ of 39 that is too damped to count as a plasmon. The lowest zero that is sharp, or has little loss, is the plasmon at 9.57 eV.", "Up to 8 eV, the mean ε₂ of the transitions between bands has a local peak of 5.1 at 4.4 eV. For light polarised along c, the ε₂ of the transitions between bands is already over 1 at 0.3 eV, the lowest energy that is looked at, so no onset is given. A clear window, in which it stays under 1 just above the plasmon, is looked for only where the plasmon lies under 5 eV.", "At 633 nm, depending on the polarisation, it reflects 58% along a, 61% along b and 56% along c, a contrast of 5 points.", "Between 0.5 and 5 eV, a small sphere of it in water absorbs with its most prominent peak at 3.60 eV, where its cross-section for each volume is 78 μm² per μm³ and ε is −2.5 + 3.8i for the polarisation that absorbs most. The sphere's plasmon needs ε₁ near −3.5 and a small ε₂.", "From 4.30 eV to 4.85 eV, ε₁ is negative for one polarisation and positive for another, and that is the widest of several such stretches. But to count as hyperbolic it has to be larger in size than ε₂ in both, and no such range is 0.05 eV wide. Within that stretch it comes nearest at 4.56 eV, where ε is −0.60 + 4.5i along a, 0.72 + 4.8i along b and −0.66 + 4.8i along c."]}, "run_times": {"this_property": ["r²SCAN single point with independent-particle optics (13 atoms, 225 k-points, 242 bands, k·p interpolation between the k-points): 8.3 min on 4 vCPUs (Intel Xeon)."]}}